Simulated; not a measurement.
{"material": "amorphous Zr₃₉Cu₃₃Ti₂₈", "family": "amorphous metals", "design": {"base": "Zr", "second": "Cu", "second_percent": 33, "third": "Ti", "third_percent": 28, "fourth": null, "fourth_percent": 0}, "nominal_atomic_percent": {"Cu": 33.0, "Ti": 28.0, "Zr": 39.0}, "method": "One cell of this glass, which learned potentials quenched from the melt and DFT then relaxed. One cell's values scatter about the glass's. So fast a quench leaves more disorder than a real glass has, and the composition may really crystallise or unmix. VASP then calculated the cells in r²SCAN at one k-point, without spin. A cell counts as relaxed if no force is over 0.15 eV/Å. For the moduli, our DFT code relaxed the atoms of this cell further, to a tolerance of 0.01 eV/Å, in r²SCAN at one k-point, at VASP's volume and with spin treated as in VASP. Atoms moved by up to 1.05 Å, so the moduli are of a slightly different structure from the other values'. Our DFT code then relaxed the atoms again under each of six strains, at ±1%. A cell gives no moduli if an atom then moves by over 0.15 Å. One k-point is coarse for a metal, so a finer mesh could move the moduli either way. The moduli are Voigt's averages, an upper bound. Neighbours are counted within the mean of their solid-angle shells, and their means are over the atoms. The mean bond length averages each kind of bond's median. The formation energy is from the elements' crystals and molecules, whose runs had their own cutoff and k-meshes, with no correction.", "check_against_measurements": {"summary": "Against measurements on amorphous metals, this method's mean error, and its root-mean-square error in a change, were: density 3% high and 9% (31 cases); Young's modulus 9% low and 17% (58 cases, and 2 with no value). Over amorphous materials of all sorts, they were 1% high and 2% for 50 bond lengths, and 1% high and 13% for 53 coordination numbers. No formation energy or thermal conductivity was compared. Magnetisations were compared almost only for alloys rich in Fe, Co and Ni. The spins start parallel, so a dilute alloy can keep a moment here and really be no ferromagnet, as Co₄₅Y₅₅ did, with 0.12 T. Moduli for which DFT relaxed the atoms under strain, as here, weren't compared with measurements. In those that were, a learned potential proposed how the atoms shift, which relaxes them less fully, and so gives stiffer values. So this record's method is probably further below measured moduli, on average, than that comparison shows.", "properties": {"density": {"bar": "missed, with an error in a change of 9%, against a bar of 5.5% and 80% for predicting no change", "least_change_taken_as_resolved": "10%"}, "Young's modulus": {"bar": "unchecked", "least_change_taken_as_resolved": "22%"}}}, "atoms_in_the_cell": {"Cu": 34, "Ti": 29, "Zr": 40}, "density_g_per_cm3": 6.547, "youngs_modulus_gpa": 67.392, "mean_coordination": 12.078, "mean_bond_length_angstrom": 2.925, "formation_energy_ev_per_atom": 0.021, "bulk_modulus_gpa": 112.686, "shear_modulus_gpa": 24.063, "failures": [], "structure_from_the_learned_potential": {"cubic_cell_side_angstrom": 12.231, "positions_angstrom": {"Cu": [[6.777, 6.865, 8.868], [6.916, 11.322, 0.093], [9.252, 4.317, 10.066], [7.769, 11.085, 9.987], [11.674, 3.898, 10.326], [2.643, 10.108, 10.279], [8.444, 0.901, 1.135], [6.181, 6.5, 5.889], [2.376, 5.148, 0.039], [10.929, 0.385, 4.376], [6.041, 8.668, 2.713], [11.039, 10.647, 2.967], [4.211, 1.63, 5.831], [10.389, 3.691, 5.826], [1.356, 4.742, 9.217], [1.619, 1.567, 1.389], [11.412, 0.51, 1.78], [4.399, 6.331, 0.907], [3.492, 11.7, 4.823], [1.72, 8.498, 6.503], [2.81, 5.21, 7.33], [2.578, 9.499, 4.52], [2.539, 3.553, 5.304], [10.224, 5.241, 12.031], [5.366, 4.944, 7.705], [4.642, 8.673, 9.84], [5.658, 6.861, 11.11], [7.938, 6.047, 11.013], [5.659, 3.965, 2.338], [7.645, 9.853, 4.545], [3.691, 2.914, 0.677], [0.621, 6.189, 6.445], [2.23, 9.922, 0.429], [0.901, 6.364, 1.673]], "Ti": [[11.335, 8.385, 7.031], [2.669, 7.712, 11.527], [9.77, 6.992, 9.469], [3.521, 2.873, 8.064], [5.155, 0.361, 8.044], [7.909, 7.269, 4.101], [2.827, 0.441, 9.367], [5.187, 11.239, 10.244], [5.332, 6.364, 3.456], [11.335, 0.692, 6.881], [5.548, 4.326, 12.129], [9.641, 9.78, 8.89], [6.083, 1.575, 0.77], [4.832, 2.082, 10.307], [10.392, 0.019, 9.552], [10.266, 6.236, 5.37], [8.762, 11.977, 3.341], [0.172, 1.495, 9.213], [6.728, 4.229, 9.743], [6.991, 1.991, 3.376], [9.891, 7.816, 12.001], [7.564, 8.672, 10.749], [8.193, 0.122, 7.698], [11.163, 5.349, 8.211], [10.138, 8.769, 4.395], [1.988, 0.66, 6.672], [8.867, 1.742, 5.448], [0.161, 6.272, 11.287], [9.635, 10.755, 6.142]], "Zr": [[3.924, 1.597, 3.081], [7.647, 1.415, 10.428], [1.985, 2.751, 10.951], [6.499, 9.868, 7.863], [3.018, 6.537, 5.057], [3.424, 10.299, 7.561], [3.042, 8.126, 2.364], [10.254, 6.289, 2.36], [1.552, 7.406, 8.84], [5.087, 9.151, 5.082], [4.462, 7.434, 7.628], [8.483, 9.276, 1.818], [6.686, 2.474, 7.294], [8.488, 8.037, 6.865], [2.918, 4.646, 2.644], [0.481, 10.825, 8.366], [5.1, 4.052, 5.152], [9.76, 2.572, 8.335], [9.743, 11.016, 12.114], [0.073, 4.676, 4.059], [0.602, 11.988, 11.614], [12.063, 9.061, 10.582], [8.184, 5.044, 7.25], [6.311, 12.184, 5.377], [10.063, 2.59, 2.854], [10.505, 1.917, 11.674], [5.112, 9.195, 0.283], [0.388, 7.748, 4.058], [3.642, 0.044, 0.202], [5.739, 11.409, 2.545], [1.745, 11.349, 2.653], [7.242, 6.569, 1.207], [8.065, 4.562, 4.0], [12.003, 8.947, 1.266], [8.226, 3.703, 0.618], [0.581, 3.365, 7.051], [0.372, 10.687, 5.338], [3.876, 5.27, 9.978], [0.864, 1.861, 4.062], [0.069, 3.773, 1.107]]}}, "structure_relaxed_by_dft": {"cubic_cell_side_angstrom": 12.222, "positions_angstrom": {"Cu": [[6.765, 6.89, 8.861], [6.964, 11.302, 0.137], [9.268, 4.297, 10.091], [7.775, 11.076, 9.994], [11.674, 3.857, 10.286], [2.614, 10.074, 10.172], [8.504, 0.845, 1.207], [6.12, 6.597, 5.923], [2.336, 5.157, 0.061], [10.962, 0.331, 4.318], [6.06, 8.661, 2.726], [10.855, 10.667, 2.852], [4.11, 1.594, 5.94], [10.311, 3.701, 5.882], [1.366, 4.65, 9.147], [1.687, 1.604, 1.389], [11.481, 0.538, 1.771], [4.433, 6.276, 0.856], [3.431, 11.711, 4.767], [1.769, 8.544, 6.503], [2.783, 5.23, 7.284], [2.59, 9.508, 4.437], [2.534, 3.582, 5.26], [10.277, 5.155, 12.042], [5.311, 4.977, 7.704], [4.66, 8.732, 9.886], [5.686, 6.87, 11.066], [7.891, 5.987, 10.96], [5.671, 4.005, 2.328], [7.622, 9.826, 4.617], [3.715, 2.953, 0.698], [0.596, 6.224, 6.382], [2.309, 9.935, 0.345], [0.825, 6.388, 1.608]], "Ti": [[11.324, 8.385, 6.965], [2.716, 7.692, 11.483], [9.82, 6.969, 9.494], [3.512, 2.957, 8.101], [5.236, 0.428, 8.144], [7.905, 7.264, 4.09], [2.814, 0.488, 9.308], [5.15, 11.26, 10.306], [5.3, 6.429, 3.426], [11.228, 0.651, 6.867], [5.615, 4.211, 12.064], [9.691, 9.765, 8.841], [6.106, 1.522, 0.915], [4.797, 2.088, 10.341], [10.382, 0.001, 9.586], [10.243, 6.183, 5.327], [8.617, 11.94, 3.46], [0.26, 1.442, 9.106], [6.702, 4.125, 9.614], [6.977, 2.001, 3.48], [9.92, 7.687, 12.109], [7.736, 8.686, 10.747], [8.21, 0.149, 7.694], [11.183, 5.365, 8.195], [10.123, 8.738, 4.327], [1.822, 0.631, 6.615], [8.905, 1.721, 5.456], [0.197, 6.22, 11.249], [9.672, 10.672, 6.141]], "Zr": [[3.951, 1.662, 3.151], [7.608, 1.406, 10.516], [1.967, 2.774, 10.971], [6.482, 9.874, 7.921], [3.022, 6.618, 5.048], [3.444, 10.409, 7.487], [3.005, 8.12, 2.309], [10.232, 6.198, 2.37], [1.44, 7.365, 8.812], [5.077, 9.152, 5.151], [4.386, 7.47, 7.732], [8.429, 9.348, 1.755], [6.717, 2.539, 7.117], [8.486, 8.022, 6.899], [2.897, 4.715, 2.639], [0.511, 10.769, 8.306], [5.047, 4.124, 5.163], [9.694, 2.53, 8.36], [9.884, 11.025, 12.172], [0.025, 4.643, 3.967], [0.719, 11.978, 11.571], [12.008, 9.025, 10.626], [8.15, 5.098, 7.274], [6.266, 12.209, 5.484], [10.007, 2.57, 2.877], [10.542, 1.889, 11.686], [5.205, 9.124, 0.308], [0.398, 7.716, 4.009], [3.713, 0.045, 0.25], [5.615, 11.371, 2.656], [1.668, 11.41, 2.569], [7.264, 6.513, 1.194], [8.044, 4.564, 4.046], [12.105, 9.006, 1.277], [8.236, 3.641, 0.615], [0.51, 3.367, 6.918], [0.361, 10.625, 5.225], [3.851, 5.287, 10.047], [0.9, 1.896, 4.031], [0.074, 3.701, 1.126]]}}, "run_times": ["tight r²SCAN relaxation in our DFT code, 6 runs (97 to 103 atoms): 54 to 221 s each on 16 vCPUs (AMD EPYC).", "r²SCAN relaxations in our DFT code at a strain of each sign, 21 runs (97 to 103 atoms): 84 to 231 s each on 16 vCPUs (AMD EPYC, Intel Xeon)."]}